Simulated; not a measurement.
{"layers_of": "SiH", "formula": "SiH", "series": "Only the coverage changes.", "face": "CsCl-type RuSi(110)", "about": "Part of a network of reactions for the thermal atomic layer deposition of RuSi on itself. The slab was cut from the crystal at rev-vdW-DF2's lattice (a = 2.931 Å), and is 6.3 Å thick, with its lowest 50% of atoms held and Ru and Si outermost. In rev-vdW-DF2 it had the lowest surface energy of 8 endings of 5 low-index faces that aren't polar, each in its smallest cell, at chemical potentials midway between those of the film's equilibria with its two neighbouring solids. In rev-vdW-DF2's tests of this slab with Cl, CO and an adatom, a finer k-mesh than the energies' moved an energy of adsorption by up to 0.03 eV (1.5%), a wider cell (where the site was the same) by 0.02 eV (1.1%), and more held layers by 0.04 eV (2.2%), where the percentages are of those energies' mean size. The film is taken to be this form of the crystal, though it may grow in another, or be amorphous.", "method": "Plane-wave PAW DFT in our DFT code. rev-vdW-DF2 made the structures and vibrations, from starts that learned potentials proposed, and r²SCAN+rVV10, optB88-vdW and RPBE are single points on those structures. optB88-vdW is close kin to rev-vdW-DF2, so their agreement shows little. RPBE has no dispersion, so it binds large fragments too weakly, to the slab and to each other. A star marks what is adsorbed. Energies are electronic, with no zero-point energy unless they say so. PET-MAD ran with D3 dispersion. The slab is Ru32Si32, with its lowest 32 atoms held, in a cell of 0.97 nm² by 25 Å, with a dipole correction. Its k-mesh is 2×2 shifted for structures and 3×3 for energies, which are extrapolated from a Gaussian smearing of 0.2 eV. Each energy had a search for lower electronic states. rev-vdW-DF2's also tested for a magnet, and the other methods have spin only where it found one. Each layer is the lowest that was found with every copy whole and touching the slab, and with no atom of the slab over about 1.8 Å from its site. It has to repeat with the cell, so an order that doesn't fit is missed. Copies may not come within bonding distance, of about 1.25 single bonds, except by metal, Si or B atoms, or as bare P. Nothing here tests a layer against breaking up, or against a compound of the film.", "known_errors": ["Against 9 binding energies of H, O and small molecules on Ru, Rh and Ir, derived from measurements, the mean absolute error was 0.33 eV (29% of the mean size) in rev-vdW-DF2, 0.49 (43%) in r²SCAN+rVV10, 0.33 (29%) in optB88-vdW and 0.29 (25%) in RPBE. In rev-vdW-DF2, all of them were too strong. RPBE's error is mostly that of NH₃ and two alkanes, which it binds too weakly or not at all. In rev-vdW-DF2, 7 differences between them of over 0.2 eV (0.61 on average) were 25% off, and 100% had the right sign. So rev-vdW-DF2 missed our pass mark (0.2 eV and 25%, with differences under 50% off and 85% right in sign). Trends between faces are barely tested. No measured case had a halogen, a precursor or a large ligand, or was on Mo or a compound.", "Against the 7 densest layers seen in vacuum on Ru and Rh, the mean absolute error was 0.10 of a layer (17% of the mean size) in rev-vdW-DF2, 0.14 (23%) in r²SCAN+rVV10, 0.10 (17%) in optB88-vdW and 0.08 (14%) in RPBE. Ours end where one more molecule binds by under 30 kT, partly at assumed temperatures, and Cl's and Br's were 56% and 31% too dense in rev-vdW-DF2, though slow sticking may limit the measured ones. Against 2 measured falls of binding with coverage on Ru, the mean absolute error was 0.18 eV (41% of the mean size) in rev-vdW-DF2, 0.15 (34%) in r²SCAN+rVV10, 0.18 (40%) in optB88-vdW and 0.07 (16%) in RPBE. So rev-vdW-DF2 met our pass mark (20% in the layers, and 0.2 eV and 50% in the falls). No measured case was of a large ligand, or on Mo or a compound.", "For 42 random fragments and faces, a search twice as long from another seed differed by 0.010 eV a copy on average over 216 counts (4% of their mean change with coverage), and 0.24 at worst, where no atom of the slab had moved by over 0.8 Å. Where one had, it was 0.037 eV a copy on average over 69 counts (11% of their mean change with coverage), and 0.23 at worst.", "In 54 random cases with no spin in the narrower cells, VASP's r²SCAN+rVV10 gave the changes in a copy's mean energy with coverage within 0.011 eV of this program's on average (2.4% of their mean size), and 0.05 eV at worst."], "search": "At each count the learned potential PET-MAD began 64 to 112 relaxations, of ordered and random arrangements and of changes to the lowest. Another learned potential also ranked the lowest, with short anneals. DFT relaxed up to 4 of each count, and a lower one may exist.", "reaction": "SiH4(g) → SiH* + 1.5 H2(g)", "how_to_read": "A further copy's energy is the mean for those added since the row before. Structures have z from the clean slab's highest atom. Distances between copies leave out H. Only the last listed copy vibrates, with everything else still, and it needn't be a typical one.", "clean_face_in_rev-vdW-DF2": {"sides_Å": [[10.15, 0.0], [-3.38, 9.57]], "repeats_of_its_smallest_cell": 8, "work_function_eV": 5.14, "highest_atoms_Å": "Si 6.77 5.98 -2.09; Si 1.69 5.98 -2.09; Si 5.08 3.59 -2.09; Si 8.46 1.20 -2.09; Si 0.00 3.59 -2.09; Si 3.38 1.20 -2.09; Si 3.38 8.38 -2.09; Si -1.69 8.37 -2.09; Ru 4.23 5.98 -2.18; Ru -0.85 5.98 -2.18; Ru 2.54 3.59 -2.18; Ru 5.92 1.20 -2.18; Ru 7.61 3.59 -2.18; Ru 0.85 1.20 -2.18; Ru 0.85 8.37 -2.18; Ru 5.92 8.37 -2.18; Si 5.08 7.18 0.00; Si 0.00 7.18 0.00; Si 3.39 4.79 0.00; Si 6.77 2.39 0.00; Si -1.69 4.79 0.00; Si 1.69 2.39 0.00; Si 5.08 0.00 0.00; Si 0.00 0.00 0.00; Ru 5.92 4.79 -0.15; Ru 0.85 4.79 -0.15; Ru 4.23 2.39 -0.15; Ru 7.62 0.00 -0.15; Ru -0.85 2.39 -0.15; Ru 2.54 0.00 -0.15; Ru 2.54 7.18 -0.15; Ru -2.54 7.18 -0.15"}, "layers": [{"copies": 1, "per_nm²": 1.0, "each_further_copy_eV": {"rev-vdW-DF2": -0.48, "r²SCAN+rVV10": -0.48, "optB88-vdW": -0.33, "RPBE": -0.09, "range": "0.39 eV, 113% of their mean size (0.15 eV without RPBE)", "signs": "agree"}, "in_rev-vdW-DF2": {"copies_by_their_bonds": {"Si to 2 Ru and 1 Si": 1}, "bonds_to_the_slab_Å": {"Si–Ru": "2.33", "Si–Si": "2.53"}, "mean_bader_charge_e": 0.42, "work_function_eV": 4.89, "largest_move_of_a_slab_atom_Å": 0.15, "the_last_copy's_wavenumbers_cm-1": "112 237 357 401 482 2070", "structure_Å": "Si -1.38 8.16 1.69; H -1.08 7.94 3.15"}}, {"copies": 4, "per_nm²": 4.1, "each_further_copy_eV": {"rev-vdW-DF2": -0.74, "r²SCAN+rVV10": -0.78, "optB88-vdW": -0.57, "RPBE": -0.42, "range": "0.36 eV, 57% of their mean size (0.21 eV without RPBE)", "signs": "agree"}, "mean_of_all_copies_eV": {"rev-vdW-DF2": -0.67, "r²SCAN+rVV10": -0.71, "optB88-vdW": -0.51, "RPBE": -0.34}, "in_rev-vdW-DF2": {"copies_by_their_bonds": {"Si to 2 Ru and 1 Si": 4}, "bonds_to_the_slab_Å": {"Si–Ru": "2.46 to 2.56", "Si–Si": "2.45"}, "to_the_nearest_other_copy_Å": "2.53", "contacts_of_bonding_length_between_copies": {"Si–Si": 4}, "mean_bader_charge_e": 0.16, "work_function_eV": 4.84, "largest_move_of_a_slab_atom_Å": 0.26, "the_last_copy's_wavenumbers_cm-1": "158 255 314 442 533 2071", "structure_Å": "Si 7.84 1.72 1.84; H 8.15 1.22 3.23; Si 5.77 3.18 1.84; H 5.20 3.30 3.23; Si 9.46 4.00 1.84; H 10.02 3.88 3.23; Si 7.39 5.47 1.84; H 7.08 5.96 3.23"}}, {"copies": 6, "per_nm²": 6.2, "mean_of_all_copies_eV": {"rev-vdW-DF2": -0.69, "r²SCAN+rVV10": -0.72, "optB88-vdW": -0.6, "RPBE": -0.32}, "in_rev-vdW-DF2": {"copies_by_their_bonds": {"Si to 2 Ru and 1 Si": 6}, "bonds_to_the_slab_Å": {"Si–Ru": "2.42 to 2.52", "Si–Si": "2.33 to 2.50"}, "to_the_nearest_other_copy_Å": "2.51 to 2.98", "contacts_of_bonding_length_between_copies": {"Si–Si": 4}, "mean_bader_charge_e": 0.26, "work_function_eV": 4.65, "largest_move_of_a_slab_atom_Å": 1.51, "the_last_copy's_wavenumbers_cm-1": "241 297 322 573 600 2092", "structure_Å": "Si 7.44 5.50 1.85; H 6.91 5.77 3.23; Si 7.88 1.56 1.71; H 8.13 1.33 3.17; Si -0.66 4.06 1.86; H -0.21 3.69 3.25; Si 1.02 6.46 1.85; H 1.55 6.20 3.23; Si -1.03 7.90 1.86; H -1.48 8.27 3.25; Si 3.97 0.83 1.71; H 3.71 1.06 3.17"}}, {"copies": 8, "per_nm²": 8.2, "mean_of_all_copies_eV": {"rev-vdW-DF2": -0.67, "r²SCAN+rVV10": -0.66, "optB88-vdW": -0.51, "RPBE": -0.31}, "in_rev-vdW-DF2": {"copies_by_their_bonds": {"Si to 2 Ru and 1 Si": 8}, "bonds_to_the_slab_Å": {"Si–Ru": "2.50 to 2.51", "Si–Si": "2.49"}, "to_the_nearest_other_copy_Å": "2.50", "contacts_of_bonding_length_between_copies": {"Si–Si": 7}, "mean_bader_charge_e": 0.19, "work_function_eV": 4.54, "largest_move_of_a_slab_atom_Å": 0.26, "the_last_copy's_wavenumbers_cm-1": "188 250 310 520 553 2059", "structure_Å": "Si 4.05 7.90 1.90; H 3.55 8.25 3.27; Si 2.71 1.67 1.90; H 3.21 1.32 3.27; Si 0.67 3.11 1.90; H 0.17 3.47 3.27; Si 6.10 6.46 1.90; H 6.59 6.10 3.27; Si 9.13 0.72 1.90; H 8.63 1.07 3.27; Si 4.40 4.06 1.90; H 4.90 3.71 3.27; Si 2.36 5.51 1.90; H 1.86 5.86 3.27; Si -2.36 8.85 1.90; H -1.87 8.50 3.27"}}, {"copies": 9, "per_nm²": 9.3, "each_further_copy_eV": {"rev-vdW-DF2": 0.16, "r²SCAN+rVV10": 0.06, "optB88-vdW": 0.1, "RPBE": 0.74, "range": "0.68 eV, 257% of their mean size (0.10 eV without RPBE)", "signs": "agree"}, "mean_of_all_copies_eV": {"rev-vdW-DF2": -0.58, "r²SCAN+rVV10": -0.58, "optB88-vdW": -0.44, "RPBE": -0.2}, "in_rev-vdW-DF2": {"copies_by_their_bonds": {"Si to 2 Ru and 1 Si": 6, "Si to 1 Ru and 1 Si": 3}, "bonds_to_the_slab_Å": {"Si–Ru": "2.39 to 2.60", "Si–Si": "2.45 to 2.85"}, "to_the_nearest_other_copy_Å": "2.31 to 2.52", "contacts_of_bonding_length_between_copies": {"Si–Si": 6}, "mean_bader_charge_e": 0.19, "work_function_eV": 4.5, "largest_move_of_a_slab_atom_Å": 0.47, "the_last_copy_is_bonded": "Si to 2 Ru and 1 Si", "the_last_copy's_wavenumbers_cm-1": "227 280 342 535 624 2054", "structure_Å": "Si 2.60 1.30 1.88; H 3.23 1.07 3.23; Si 1.04 6.44 1.83; H 1.50 5.96 3.18; Si 0.39 2.28 2.13; H 0.31 3.42 3.11; Si -1.10 7.75 1.87; H -1.59 8.12 3.25; Si 8.91 0.64 2.46; H 9.29 -0.54 3.34; Si 3.99 7.65 1.93; H 3.55 7.96 3.33; Si 6.68 1.22 2.36; H 5.78 0.31 3.16; Si 6.06 6.23 1.86; H 6.55 5.94 3.25; Si 5.31 3.12 1.89; H 4.77 3.62 3.21"}}, {"copies": 10, "per_nm²": 10.3, "mean_of_all_copies_eV": {"rev-vdW-DF2": -0.53, "r²SCAN+rVV10": -0.51, "optB88-vdW": -0.38, "RPBE": -0.15}, "in_rev-vdW-DF2": {"copies_by_their_bonds": {"Si to 2 Ru and 1 Si": 8, "Si to 1 Ru and 2 Si": 2}, "bonds_to_the_slab_Å": {"Si–Ru": "2.44 to 2.52", "Si–Si": "2.51 to 2.91"}, "to_the_nearest_other_copy_Å": "2.40 to 2.44", "contacts_of_bonding_length_between_copies": {"Si–Si": 8}, "mean_bader_charge_e": 0.2, "work_function_eV": 4.63, "largest_move_of_a_slab_atom_Å": 0.88, "the_last_copy_is_bonded": "Si to 2 Ru and 1 Si", "the_last_copy's_wavenumbers_cm-1": "219 285 314 551 617 2031", "structure_Å": "Si 0.91 3.24 1.89; H 0.41 3.66 3.25; Si 3.12 8.42 1.95; H 3.98 7.88 3.07; Si 7.13 5.55 1.87; H 6.64 5.98 3.22; Si 2.88 1.82 2.07; H 3.47 1.76 3.45; Si 8.00 3.31 2.23; H 8.40 3.03 3.65; Si 0.79 8.42 2.49; H 0.36 8.72 3.91; Si -2.44 8.64 2.06; H -2.20 8.11 3.45; Si 5.60 3.39 1.87; H 5.03 3.72 3.22; Si 1.56 6.22 1.95; H 2.36 5.59 3.06; Si 9.09 0.45 1.89; H 8.53 0.79 3.25"}}, {"copies": 12, "per_nm²": 12.3, "mean_of_all_copies_eV": {"rev-vdW-DF2": -0.38, "r²SCAN+rVV10": -0.37, "optB88-vdW": -0.25, "RPBE": -0.02}, "in_rev-vdW-DF2": {"copies_by_their_bonds": {"Si to 2 Ru and 1 Si": 6, "Si to 2 Ru": 2, "Si to 2 Ru and 2 Si": 2, "Si to 1 Ru": 2}, "bonds_to_the_slab_Å": {"Si–Ru": "2.35 to 2.79", "Si–Si": "2.42 to 2.78"}, "to_the_nearest_other_copy_Å": "2.37 to 2.56", "contacts_of_bonding_length_between_copies": {"Si–Si": 17}, "mean_bader_charge_e": 0.21, "work_function_eV": 4.65, "largest_move_of_a_slab_atom_Å": 1.42, "the_last_copy_is_bonded": "Si to 1 Ru", "the_last_copy's_wavenumbers_cm-1": "241 277 355 534 664 2097", "structure_Å": "Si 2.59 1.34 1.85; H 3.13 0.81 3.15; Si 2.28 6.56 2.38; H 1.63 7.34 3.49; Si 4.16 8.19 1.84; H 3.60 8.72 3.14; Si 0.58 2.69 2.20; H 0.00 2.59 3.59; Si 9.08 0.69 1.81; H 8.76 0.81 3.27; Si -2.33 8.83 1.80; H -2.00 8.70 3.26; Si -1.03 5.71 2.18; H -1.05 6.72 3.31; Si 4.42 2.99 2.41; H 5.07 2.23 3.54; Si 6.17 6.82 2.19; H 6.73 6.93 3.59; Si 7.74 3.79 2.17; H 7.75 2.79 3.30; Si 2.36 4.09 3.09; H 1.96 4.08 4.53; Si 4.34 5.47 3.07; H 4.72 5.51 4.52"}}, {"copies": 14, "per_nm²": 14.4, "mean_of_all_copies_eV": {"rev-vdW-DF2": -0.29, "r²SCAN+rVV10": -0.28, "optB88-vdW": -0.16, "RPBE": 0.12}, "in_rev-vdW-DF2": {"copies_by_their_bonds": {"Si to 1 Ru": 4, "Si to 2 Ru and 1 Si": 4, "Si to 3 Ru and 2 Si": 3, "Si to 2 Ru": 2, "Si to 2 Ru and 2 Si": 1}, "bonds_to_the_slab_Å": {"Si–Ru": "2.35 to 2.55", "Si–Si": "2.44 to 2.88"}, "to_the_nearest_other_copy_Å": "2.29 to 2.82", "contacts_of_bonding_length_between_copies": {"Si–Si": 21, "H–Si": 1}, "mean_bader_charge_e": 0.31, "work_function_eV": 4.51, "largest_move_of_a_slab_atom_Å": 1.62, "the_last_copy_is_bonded": "Si to 3 Ru and 2 Si", "the_last_copy's_wavenumbers_cm-1": "275 305 360 554 757 2015", "structure_Å": "Si -1.74 8.52 2.05; H -1.99 9.56 3.12; Si 2.69 3.52 2.68; H 3.09 2.90 3.98; Si 6.21 1.43 2.82; H 5.89 0.91 4.20; Si 0.44 3.15 2.25; H -0.28 2.86 3.54; Si 5.29 3.45 2.25; H 5.17 4.24 3.52; Si 3.29 8.16 2.56; H 2.55 8.18 3.86; Si 5.60 8.51 2.72; H 6.23 8.52 4.09; Si 4.21 5.76 1.04; H 4.32 5.91 2.54; Si 8.45 0.94 1.70; H 7.76 1.75 3.13; Si 1.70 5.68 2.59; H 1.39 6.32 3.91; Si 8.17 4.06 1.59; H 7.98 3.71 3.03; Si 6.75 6.08 2.40; H 5.97 6.12 3.68; Si -1.11 6.38 2.83; H -0.85 6.08 4.28; Si 0.82 8.93 1.49; H 0.55 9.16 2.96"}}, {"copies": 16, "per_nm²": 16.5, "mean_of_all_copies_eV": {"rev-vdW-DF2": -0.12, "r²SCAN+rVV10": -0.1, "optB88-vdW": 0.02, "RPBE": 0.3}, "in_rev-vdW-DF2": {"copies_by_their_bonds": {"Si to 1 Ru": 5, "Si to 2 Ru and 1 Si": 3, "Si to 2 Ru": 2, "Si to 2 Ru and 2 Si": 2, "Si to 3 Ru and 2 Si": 2, "Si to 2 Ru and 3 Si": 1, "Si to 4 Ru and 2 Si": 1}, "bonds_to_the_slab_Å": {"Si–Ru": "2.31 to 2.62", "Si–Si": "2.49 to 2.90"}, "to_the_nearest_other_copy_Å": "2.26 to 2.78", "contacts_of_bonding_length_between_copies": {"Si–Si": 29, "H–Si": 2}, "mean_bader_charge_e": 0.32, "work_function_eV": 4.33, "largest_move_of_a_slab_atom_Å": 1.51, "the_last_copy_is_bonded": "Si to 2 Ru and 2 Si", "the_last_copy's_wavenumbers_cm-1": "230 324 415 615 724 1951", "structure_Å": "Si -1.78 8.18 1.58; H -2.38 9.25 2.74; Si 2.80 4.04 2.95; H 3.25 3.79 4.36; Si 6.31 1.28 2.93; H 6.01 0.68 4.27; Si 0.50 3.71 2.75; H -0.19 3.89 4.07; Si 5.51 3.36 2.44; H 5.41 4.03 3.78; Si 3.38 8.03 2.49; H 2.56 8.07 3.75; Si 5.65 8.25 2.80; H 6.34 8.20 4.14; Si 4.38 5.82 0.97; H 4.30 5.92 2.50; Si 8.53 0.72 1.90; H 7.88 1.53 3.31; Si 1.69 6.05 2.52; H 1.12 6.65 3.76; Si 8.27 3.91 1.73; H 8.03 3.67 3.20; Si 6.72 5.89 2.47; H 5.94 5.98 3.74; Si -1.16 6.35 2.84; H -0.85 6.31 4.30; Si 1.02 8.89 1.43; H 0.62 8.48 2.81; Si 0.95 1.30 2.78; H 0.57 1.36 4.24; Si 3.07 1.47 2.01; H 4.09 1.00 3.03"}}], "denser_layers": "With 17 copies PET-MAD's relaxations left no such layer: a copy broke up (21 starts); a copy rose out of contact with the slab (8 starts); one of the slab's atoms left its site (3 starts). DFT didn't try that count. So the last row is where the search ended, and a real layer may saturate before or after it.", "lower_structures": ["In rev-vdW-DF2, with 9 in the cell, a start in which a copy rose out of contact with the slab ended 0.50 eV a cell lower, so that layer is at best metastable."], "whether_the_methods_agree_on_further_copies": {"margin_eV": 0.05, "on_each_member's_sign": {"agree": 3, "disagree": 0}, "on_each_pair's_order": {"agree": 3, "disagree": 0}}, "doubts": ["Some of these results are doubtful; see the notes after them."], "notes_on_the_results": {"doubts": ["With 6, 10, 12, 14, 16 in the cell, atoms of the slab move by up to 1.6 Å, which the listed structures don't show. So those energies include a lifting of atoms or a rebuilding of the face, which wasn't searched for itself. They can lie several eV a cell above the lowest, so no further copy's energy is listed between such a row and the next."]}, "run_times": ["a search for a fragment's layers with the learned potential PET-MAD (104 atoms): 2,398 s on 16 vCPUs (AMD EPYC).", "anneals by molecular dynamics, and relaxations with a learned potential, and not DFT, 9 runs (66 to 96 atoms): 69 to 108 s each on one shared H100.", "relaxations with a learned potential, and not DFT, 9 runs (66 to 96 atoms): 1 to 2 s each on one shared H100.", "rev-vdW-DF2 relaxation of a slab in our DFT code, 36 runs (64 to 96 atoms): 22 to 150 s each on 16 vCPUs (AMD EPYC).", "rev-vdW-DF2 single point on a slab in our DFT code, with a search for lower electronic states, 11 runs (64 to 96 atoms): 13 to 282 s each on 16 vCPUs (AMD EPYC).", "r²SCAN+rVV10 single point on a slab in our DFT code, with a search for lower electronic states, 10 runs (64 to 96 atoms): 79 to 179 s each on 16 vCPUs (AMD EPYC).", "optB88-vdW single point on a slab in our DFT code, with a search for lower electronic states, 10 runs (64 to 96 atoms): 22 to 48 s each on 16 vCPUs (AMD EPYC).", "RPBE single point on a slab in our DFT code, with a search for lower electronic states, 10 runs (64 to 96 atoms): 19 to 36 s each on 16 vCPUs (AMD EPYC).", "rev-vdW-DF2 force constants of an adsorbate by finite differences in our DFT code, 9 runs (66 to 96 atoms): 117 to 209 s each on 16 vCPUs (AMD EPYC)."]}